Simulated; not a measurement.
{"formula": "Ce3Pd3Bi4", "space_group": "I-43d", "property": "a calculation that gave no result", "of": "relaxed structure and ground state", "method": {"name": "HSE06+D3", "program": "dft", "in_general": "The crystal is relaxed with density functional theory in a plane-wave PAW code, using HSE06+D3, with spin. That is HSE06, a hybrid functional with a quarter of exact exchange at short range, with the D3(BJ) correction for dispersion forces. DFT starts from a learned potential's guess (PET-MAD or PET-OMat) where that lies near the starting structure, and from the starting structure too where the guess goes far. A few collinear magnetic orders are tried wherever a moment survives, and the relaxation keeps the starting symmetry unless such an order lowers it. All this is at 0 K, for perfectly ordered crystals, without zero-point energy, spin–orbit coupling or a Hubbard U. Here r²SCAN+rVV10 relaxes each crystal first and searches its magnetic orders. HSE06+D3 then relaxes it again on a coarser k-mesh, and its energy is corrected to the usual mesh by the change that r²SCAN+rVV10 shows between the two. That leaves an error of about 2 meV per atom in an insulator, and up to 20 in a metal. Where both functionals give a crystal no moments and a gap of over 0.15 eV, and r²SCAN+rVV10 shows that the coarser mesh displaces its structure, that is corrected in the same way. D3's coefficients go by a smooth count of each atom's neighbours, in which each is weighed by its distance against the two covalent radii. That can be far from the usual coordination number, which therefore doesn't show whether they are steady. In many salts of Tl⁺, In⁺, Ge²⁺ and Mo⁶⁺ the count falls enough, as the cell swells, for the coefficients to grow. That can give a false, swollen minimum, as in rock-salt TlCl, where Tl's six bonds count as fewer than three. Its volume comes out 19% above r²SCAN+rVV10's. A ground state's report says so where that may have happened."}, "notes": ["Its times may leave out other runs that it had begun."], "structure": {"relaxed_in": null, "starting_structure": "a calculated one from the Materials Project", "before_relaxation": {"space_group": "I-43d", "cell": {"a": 10.017}, "sites": [["Ce", "12a", 0.375, 0, 0.25], ["Pd", "12b", 0.875, 0, 0.25], ["Bi", "16c", 0.0849, 0.0849, 0.0849]]}}, "notes_on_the_results": {"notes": ["The electrons did not reach self-consistency."]}, "run_times": {"this_calculation": ["r²SCAN+rVV10 single point, 2 runs (20 atoms): 2.5 min (4×4×4 k-mesh, light settings) and 2.7 min (3×3×3 k-mesh, spin-polarised) on 4 vCPUs.", "r²SCAN+rVV10 single point, 11 runs (spin-polarised): from 98 s (20 atoms, 4×4×4 k-mesh, light settings) to 19 min (40 atoms, 32 k-points, light settings) on 16 vCPUs, summing to 72 min.", "r²SCAN+rVV10 single point, 2 runs (spin-polarised): 8.5 min (20 atoms, 6×6×6 k-mesh) and 4.6 h (40 atoms, 108 k-points) on 32 vCPUs.", "r²SCAN+rVV10 relaxation, 2 runs (20 atoms, 5×5×5 k-mesh, spin-polarised): 6.2 min (4 steps) and 50 min (6 steps) on 16 vCPUs (Intel Xeon).", "r²SCAN+rVV10 relaxation (40 atoms, 48 k-points, spin-polarised, 6 steps): 4.1 h on 32 vCPUs (AMD EPYC).", "r²SCAN+rVV10 relaxation, with its SCF unconverged (40 atoms, 48 k-points, spin-polarised): 2.4 h on 16 vCPUs (Intel Xeon).", "r²SCAN+rVV10 single point, with its SCF unconverged (40 atoms, 108 k-points, spin-polarised): 6.3 h on 32 vCPUs (Intel Xeon).", "r²SCAN+rVV10 single point, out of memory (40 atoms, 108 k-points, spin-polarised): 9 s on 32 vCPUs (Intel Xeon).", "HSE06+D3 single point, with its SCF unconverged (20 atoms, 2×2×2 k-mesh, spin-polarised): 2.4 min on 16 vCPUs (AMD EPYC).", "HSE06+D3 single point, 4 runs (20 atoms, 2×2×2 k-mesh, spin-polarised): 11 min to 3.1 h each on 16 vCPUs, summing to 4.8 h.", "PBEsol+U single point, with its SCF unconverged, 2 runs (20 atoms, 4 k-points, spin-polarised): 4.0 to 13 min each on 4 vCPUs (AMD EPYC).", "PBEsol+U single point, 8 runs (20 atoms, spin-polarised): from 85 s to 23 min (both of those: 2×2×2 k-mesh) on 4 vCPUs (AMD EPYC), summing to 72 min.", "PBEsol+U search for the lowest filling of the orbitals, 2 runs (20 atoms, spin-polarised, light settings): 88 s (4 k-points) and 3.8 min (2×2×2 k-mesh) on 4 vCPUs (AMD EPYC).", "HSE06+D3 relaxation, with its SCF unconverged, 2 runs (20 atoms, 2×2×2 k-mesh, spin-polarised): 2.8 to 7.0 min each on 16 vCPUs (AMD EPYC).", "Together these used 643 vCPU-hours."]}}